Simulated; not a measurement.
{"formula": "NiRhTaO6", "space_group": "P4_2nm", "property": "magnetic ordering temperature, exchange couplings and magnons", "method": {"name": "r²SCAN linear response, with a classical Monte Carlo", "program": "The DFT code and UppASD 6.0.2"}, "notes": ["The spins are turned slightly, with all the electrons free to relax, and the energy is mapped on E = −Σ J e·e over pairs of unit vectors, so a positive J favours parallel spins.", "The magnons are from linear spin-wave theory without anisotropy.", "The response leaves out the U with which the crystal was relaxed.", "The Curie–Weiss temperature is much rougher than an ordering temperature, and can have the wrong sign where couplings compete.", "A coupling's neighbours are the number of such pairs that an atom of its first site has, on average.", "An element's sites are numbered as they come in the structure.", "The values leave out spin–orbit coupling.", "The remaining notes are on the crystal's structure and ground state.", "The magnetic orders were compared without spin–orbit coupling, which is strong on Rh, and can change which is lowest.", "r²SCAN+U can choose the wrong magnetic order, or give one to a crystal that really has none."], "caution": "The crystal's structure or ground state is in some doubt; see the notes after the results.", "values": {"neel_temperature_K": 257, "mean_field_temperature_K": 330, "curie_weiss_temperature_K": 16, "model_keeps_the_order": true, "magnon_bandwidth_meV": 146, "fastest_magnon_speed_km_per_s": 31, "slowest_magnon_speed_km_per_s": 22, "mean_spins_with_what_they_induce_μB": {"Ni": 1.78, "Rh": 1.55}, "chief_couplings": [{"pair": "Ni–Rh", "distance_Å": 3.05, "neighbours": 1, "spins": "parallel", "J_meV": 6.9}, {"pair": "Ni–Rh", "distance_Å": 3.59, "neighbours": 2, "spins": "opposed", "J_meV": -13.7}, {"pair": "Ni–Rh", "distance_Å": 3.59, "neighbours": 2, "spins": "parallel", "J_meV": 11.8}, {"pair": "Ni–Rh", "distance_Å": 5.53, "neighbours": 4, "spins": "opposed", "J_meV": -2.4}, {"pair": "Rh–Rh", "distance_Å": 4.61, "neighbours": 4, "spins": "opposed", "J_meV": -1.6}, {"pair": "Rh–Rh", "distance_Å": 5.61, "neighbours": 8, "spins": "half opposed", "J_meV": 1.0}, {"pair": "Ni–Ni", "distance_Å": 6.53, "neighbours": 2, "spins": "parallel", "J_meV": 9.0}, {"pair": "Ni–Ni", "distance_Å": 6.53, "neighbours": 2, "spins": "parallel", "J_meV": -0.8}]}, "structure": {"cell": {"a": 4.615, "c": 9.118}, "sites": [["Ni", "2a", 0, 0, 0], ["Rh", "2a", 0, 0, 0.3345], ["Ta", "2a", 0, 0, 0.6662], ["O", "4c", 0.1942, 0.1942, 0.5011], ["O", "4c", 0.1971, 0.1971, 0.1715], ["O", "4c", 0.207, 0.207, 0.8279]], "relaxed_in": "r²SCAN+U (U = 2.4 eV on Ni)", "starting_structure": "a calculated one from the Alexandria database"}, "ground_state": {"method": "r²SCAN+U", "program": "dft", "energy_above_hull_meV_per_atom": 77, "magnetic_order": "antiferromagnetic"}, "notes_on_the_results": {"notes": ["In this calculation it is an insulator, with a gap of 0.24 eV. That is judged on a k-mesh, between whose points so narrow a gap may close. The moments on O1 (0.11 μB) and O3 (0.12 μB) count as induced, and not as spins. Induced moments are by Hirshfeld's partitioning.", "All of one atom's couplings add up to: Ni +89.8, Rh +80.3 meV. In such a sum each counts as positive where it favours this order. The model fades them out between 7 and 14 Å, and each sum is of the faded ones, though the chief couplings are given whole. In the model, parallel spins lie 41 meV per spin above this order, with the structure held.", "In the model this order is stable against every small turn, so no spiral, canting or other order lies lower.", "The response is on a k-mesh of 75 points, with a smearing of 0.05 eV.", "Moments on 4d and 5d elements, here Rh, often shrink when they're turned far, which this model leaves out.", "With the same couplings, quantum spins that all had one S would have mean-field and Curie–Weiss temperatures (S + 1)/S times as large as these classical ones. But the model's moments differ in size, and if the real spins do too, no such factor holds.", "For Cr, Mn, Fe and Ni, r²SCAN's couplings are usually too strong (judging by Alaei et al., arXiv:2504.15764). Classical spins order too low, which partly hides that in the temperature.", "The remaining notes are on the crystal's structure and ground state.", "The crystal has moments on Rh, which has no U, and in our tests on such compounds the gap in r²SCAN+U was typically a third of HSE06's."]}, "run_times": {"this_property": ["r²SCAN single point (36 atoms, 36 k-points, spin-polarised, light settings): 1.9 min on 4 vCPUs (AMD EPYC).", "r²SCAN single point with exchange couplings (36 atoms, 75 k-points, spin-polarised): 4.0 min on 16 vCPUs (Intel Xeon).", "UppASD, classical Heisenberg Monte Carlo temperature scan with the model's ground state and spin waves (8 spins and 932 couplings per cell, supercells of some thousands of spins): 2.6 min on 2 vCPUs (AMD EPYC).", "Together these used 78 vCPU-minutes."]}}